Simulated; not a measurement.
{"formula": "K2Cd2TeO6", "space_group": "C2/m", "property": "Bader charges", "method": {"name": "r²SCAN, with Bader's analysis of the density", "program": "our DFT code", "known_error": "In our tests on over 100 crystals, our DFT code's and VASP's mean charges of an element differed by 0.01 e in the median, and by about 0.3 e at most, in perchlorates, where our DFT code's match a calculation with all the electrons."}, "notes": ["A Bader charge is not an oxidation state: in a salt it's usually smaller, and in an alloy it also counts how the atoms share the space.", "Our own script averages the atoms' charges, and gives any maximum of the density on a bond between two like atoms of a non-metal or metalloid to those atoms.", "The values leave out spin–orbit coupling.", "The remaining notes are on the crystal's structure and ground state.", "The gap of an oxide of Zn, Cd, In or tetravalent Sn in r²SCAN is often half the real one."], "structure": {"cell": {"a": 5.785, "b": 9.704, "c": 6.517, "beta": 109.08}, "sites": [["K", "4g", 0, 0.1797, 0], ["Cd", "4h", 0, 0.3366, 0.5], ["Te", "2c", 0, 0, 0.5], ["O", "4i", 0.2142, 0, 0.3221], ["O", "8j", 0.2044, 0.1444, 0.6796]], "relaxed_in": "r²SCAN", "starting_structure": "a calculated one from the Alexandria database"}, "values": {"mean_charges_e": {"K": 0.86, "Cd": 1.28, "Te": 3.32, "O": -1.27}, "mean_basin_volumes_Å3": {"K": 19.1, "Cd": 15.1, "Te": 8.8, "O": 15.1}}, "ground_state": {"method": "r²SCAN", "program": "our DFT code", "energy_above_hull_meV_per_atom": 0, "magnetic_order": "none"}, "notes_on_the_results": {"notes": ["The basins leave out 3% of the cell, where the density is under 0.001 electrons per bohr³."]}, "run_times": {"this_property": ["Our DFT code, r²SCAN single point with Bader charges (11 atoms, 240 k-points): 24 s on 4 vCPUs (Intel Xeon)."]}}